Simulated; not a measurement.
{"conductor": "Mo (bcc)", "boundary": "Σ3 (112)[1-10] symmetric tilt boundary (the coherent twin)", "disorientation_deg": 60.0, "guest": "Sc", "series": ["The resistance that guests add to the Σ3 (112)[1-10] symmetric tilt boundary of Mo (bcc)", "The resistance that Sc adds to conductors' grain boundaries"], "method": "Landauer transmission at zero bias between two semi-infinite perfect crystals, from plane-wave PAW DFT in our DFT code, in r²SCAN, PBEsol and LAK (the meta-GGA of Lebeda, Aschebrock and Kümmel), all on one structure. The junction's potential comes from a slab of 39 atoms, with about 15 Å or more of each crystal, k-points that span 38 Å or more, a Gaussian smearing of 0.1 eV and no search for lower electronic states. Each crystal's potential comes from a bulk run of its own. The plane waves fade out smoothly around 450 eV in r²SCAN, 300 eV in PBEsol and 570 eV in LAK. The conductance per area, G, is averaged over the electrons' energies at 300 K, with the atoms at rest, and is summed over 2,185 inequivalent k-points in r²SCAN, which the program refined. With G₁ and G₂ the perfect crystals' ballistic conductances, the specific resistance is 1/G − (1/G₁ + 1/G₂)/2, a formula that takes the arriving electrons' directions to be randomised. 1 fΩ m² is 10⁻¹⁵ Ω m². Those sizes and methods are of the cell with 8.22 guests per nm². The clean boundary has the same cutoffs, in its own repeat.", "structure_found_by": "The clean boundary is flat, ordered and at 0 K. 3,682 trials on interatomic potentials, ranked by the learned potential PET-MAD, proposed its forms. r²SCAN relaxed the best in a periodic bicrystal, whose boundaries are about 13 Å apart, and this is the lowest that ended soundly, or the simplest that ties with it. It was then set between two perfect crystals at r²SCAN's lattice, which were held at the offset of that bicrystal's grains, and r²SCAN relaxed the 19 Å between them again, in a slab with about 7 Å or more of each. At 1.37 guests per nm², a learned potential proposed the guest's sites, r²SCAN relaxed 3 of them, and the lowest sound one was taken. Each denser cell starts from that site in a smaller repeat, with no new search, so it needn't be the lowest form at its coverage, and whether it would form wasn't calculated. Every cell was relaxed as a bicrystal with guests at one of its two boundaries, whose grains could part and slide, and then between perfect crystals as the clean one was. The guests are an ordered array, and not a random one. The dilute guest had no moment over 0.1 μB, so no cell has spin.", "tests": "On 15 ordered grain boundaries in 11 conductors, 25 Å of each crystal in the slab changed the resistance by at most 0.5%. Relaxing a region about 10 Å thicker around each of those boundaries changed its resistance by at most 2%. As a second code, SIESTA with TBtrans repeated 200 of our smaller ordered boundaries in PBEsol, on the same structures and by the same formula. Of those, 95 had a guest, and 183 were drawn at random. It gave no result on 2 more. Our DFT code's whole resistance differed from SIESTA's by a median 1.3%, and by at most 20%. In seven null tests, in which the guest was the host's own atom in a shaken supercell, the resistance came within 1.5% of the clean boundary's, and our margin for a real change is twice that. Without the refined run, what the guests add in the main method moved by a median 0.2% of the clean boundary's resistance, and by at most 3%, in 51 cells of 19 cases. A null test at copper's coherent twin was then 3.6% off, so without that run the margin is 7% at a boundary that reflects under a tenth.", "lab_check": "We found no usable measurement of what a known amount of an impurity adds to a boundary's resistance. On elemental metals' clean boundaries this method missed its lab check, as in earlier studies, since real polycrystals resisted up to several times as much.", "the_dilute_site": {"about": "In r²SCAN, PBEsol and RPBE, on r²SCAN's structures, scaled to each method's lattice, at a fixed length and at 0 K. A negative energy favours the boundary over the guest's lowest site in the bulk. In 20 tests, twice the area moved such an energy by about 0.04 eV on average (3 to 6% of the mean size), and by 0.2 eV at most. The lab check above isn't of these energies.", "sort": "in place of Mo", "distance_from_the_boundary's_plane_A": 0.0, "segregation_energy_eV": {"r²SCAN": 0.0, "PBEsol": 0.04, "RPBE": 0.01}}, "by_coverage": [{"guests_per_nm2": 1.37, "guests'_spacing_along_their_rows_and_between_those_A": [8.9, 8.2], "doubts": ["Some of these results are doubtful; see the notes after them."], "results": {"r²SCAN": {"specific_resistance_fOhm_m2": 0.763, "conductance_per_fOhm_m2": 0.6267, "perfect_crystal's_ballistic_conductance_per_fOhm_m2": 1.2, "percent_of_channels_reflected": 47.8, "program's_estimate_of_the_k_sum's_error_in_the_conductance_percent": 0.9}, "PBEsol": {"specific_resistance_fOhm_m2": 0.74, "conductance_per_fOhm_m2": 0.647, "perfect_crystal's_ballistic_conductance_per_fOhm_m2": 1.24, "percent_of_channels_reflected": 47.9, "program's_estimate_of_the_k_sum's_error_in_the_conductance_percent": 0.9}, "LAK": {"specific_resistance_fOhm_m2": 0.788, "conductance_per_fOhm_m2": 0.604, "perfect_crystal's_ballistic_conductance_per_fOhm_m2": 1.15, "percent_of_channels_reflected": 47.6, "program's_estimate_of_the_k_sum's_error_in_the_conductance_percent": 0.8}}, "clean_boundary's_specific_resistance_fOhm_m2": {"r²SCAN": 0.66, "PBEsol": 0.648, "LAK": 0.676}, "added_resistance_fOhm_m2": {"r²SCAN": 0.102, "PBEsol": 0.092, "LAK": 0.112}, "added_as_percent_of_the_clean": {"r²SCAN": 15, "PBEsol": 14, "LAK": 17}, "agreement": "All 3 methods with a value have it raise the resistance, by 14% to 17%.", "in_r²SCAN": {"guest's_neighbours_within_1.25_times_its_shortest_bonds_A": {"Mo": [2.79, 2.8, 2.8, 2.82, 2.83, 2.83, 2.83, 2.83, 3.16, 3.16, 3.16, 3.16, 3.21, 3.21]}, "widening_over_the_clean_boundary_A": 0.03, "grains'_slide_from_the_start_A": 0.0, "largest_change_in_a_distance_under_3.5_A_from_the_start_A": 0.02, "guest's_Bader_charge_e": 1.39}, "notes_on_the_results": {"doubts": ["In r²SCAN and PBEsol and LAK this cell or the clean one lacks the second, refined self-consistent run, so their difference is less sure.", "In the transmission's longer slab r²SCAN leaves a force of 0.12 eV/Å on a relaxed atom."]}}, {"guests_per_nm2": 2.74, "guests'_spacing_along_their_rows_and_between_those_A": [5.2, 7.0], "doubts": ["Some of these results are doubtful; see the notes after them."], "results": {"r²SCAN": {"specific_resistance_fOhm_m2": 0.836, "conductance_per_fOhm_m2": 0.5986, "perfect_crystal's_ballistic_conductance_per_fOhm_m2": 1.2, "percent_of_channels_reflected": 50.1, "program's_estimate_of_the_k_sum's_error_in_the_conductance_percent": 0.7}, "PBEsol": {"specific_resistance_fOhm_m2": 0.807, "conductance_per_fOhm_m2": 0.6195, "perfect_crystal's_ballistic_conductance_per_fOhm_m2": 1.24, "percent_of_channels_reflected": 50.0, "program's_estimate_of_the_k_sum's_error_in_the_conductance_percent": 0.7}, "LAK": {"specific_resistance_fOhm_m2": 0.868, "conductance_per_fOhm_m2": 0.5761, "perfect_crystal's_ballistic_conductance_per_fOhm_m2": 1.15, "percent_of_channels_reflected": 50.0, "program's_estimate_of_the_k_sum's_error_in_the_conductance_percent": 0.7}}, "clean_boundary's_specific_resistance_fOhm_m2": {"r²SCAN": 0.66, "PBEsol": 0.648, "LAK": 0.676}, "added_resistance_fOhm_m2": {"r²SCAN": 0.176, "PBEsol": 0.159, "LAK": 0.192}, "added_as_percent_of_the_clean": {"r²SCAN": 27, "PBEsol": 25, "LAK": 28}, "agreement": "All 3 methods with a value have it raise the resistance, by 25% to 28%.", "in_r²SCAN": {"guest's_neighbours_within_1.25_times_its_shortest_bonds_A": {"Mo": [2.8, 2.81, 2.82, 2.82, 2.82, 2.82, 2.82, 2.83, 3.14, 3.14, 3.16, 3.17, 3.21, 3.22]}, "widening_over_the_clean_boundary_A": 0.06, "grains'_slide_from_the_start_A": 0.02, "largest_change_in_a_distance_under_3.5_A_from_the_start_A": 0.31, "guest's_Bader_charge_e": 1.38}, "notes_on_the_results": {"doubts": ["In r²SCAN and PBEsol and LAK this cell or the clean one lacks the second, refined self-consistent run, so their difference is less sure.", "In the transmission's longer slab r²SCAN leaves a force of 0.13 eV/Å on a relaxed atom."]}}, {"guests_per_nm2": 8.22, "guests'_spacing_along_their_rows_and_between_those_A": [2.7, 4.5], "doubts": ["Some of these results are doubtful; see the notes after them."], "results": {"r²SCAN": {"specific_resistance_fOhm_m2": 1.09, "conductance_per_fOhm_m2": 0.5211, "perfect_crystal's_ballistic_conductance_per_fOhm_m2": 1.2, "percent_of_channels_reflected": 56.5, "program's_estimate_of_the_k_sum's_error_in_the_conductance_percent": 0.7}, "PBEsol": {"specific_resistance_fOhm_m2": 1.02, "conductance_per_fOhm_m2": 0.5475, "perfect_crystal's_ballistic_conductance_per_fOhm_m2": 1.24, "percent_of_channels_reflected": 55.9, "program's_estimate_of_the_k_sum's_error_in_the_conductance_percent": 0.7}, "LAK": {"specific_resistance_fOhm_m2": 1.15, "conductance_per_fOhm_m2": 0.4957, "perfect_crystal's_ballistic_conductance_per_fOhm_m2": 1.15, "percent_of_channels_reflected": 57.0, "program's_estimate_of_the_k_sum's_error_in_the_conductance_percent": 0.7}}, "clean_boundary's_specific_resistance_fOhm_m2": {"r²SCAN": 0.66, "PBEsol": 0.648, "LAK": 0.676}, "added_resistance_fOhm_m2": {"r²SCAN": 0.425, "PBEsol": 0.372, "LAK": 0.474}, "added_as_percent_of_the_clean": {"r²SCAN": 64, "PBEsol": 57, "LAK": 70}, "agreement": "All 3 methods with a value have it raise the resistance, by 57% to 70%.", "in_r²SCAN": {"guest's_neighbours_within_1.25_times_its_shortest_bonds_A": {"Sc": [2.73, 2.73], "Mo": [2.79, 2.79, 2.81, 2.91, 2.95, 2.95, 3.0, 3.0, 3.19, 3.24, 3.24]}, "widening_over_the_clean_boundary_A": 0.2, "grains'_slide_from_the_start_A": 0.39, "largest_change_in_a_distance_under_3.5_A_from_the_start_A": 0.22, "guest's_Bader_charge_e": 1.31}, "notes_on_the_results": {"doubts": ["From its start at the searched site the grains slid by 0.4 Å, and neighbours' distances changed by up to 0.2 Å. So the boundary has changed its form, and the added resistance includes that.", "In r²SCAN and PBEsol and LAK this cell or the clean one lacks the second, refined self-consistent run, so their difference is less sure.", "In the transmission's longer slab r²SCAN leaves a force of 0.14 eV/Å on a relaxed atom."]}}], "the_boundary": {"about": "In r²SCAN, for the clean boundary in the periodic bicrystal. A bond joins atoms within 3.8 Å. An atom is disturbed if its neighbours lie, as a root mean square, over a tenth of the shortest bond from their places in either grain.", "lattice_constants_A": [3.151, 3.151, 3.151], "energy_J_m2": 0.627, "excess_volume_A3_per_A2": 0.07, "repeat's_area_A2": 12.2, "the_boundary's_plane_is": "a mirror", "disturbed_atoms_per_nm2": 24.7, "net_bonds_missing_per_nm2": 8.2, "shortest_distances_A": {"bicrystal": {"Mo–Mo": 2.69}, "bulk": {"Mo–Mo": 2.73}}}, "structure_at_8.22_guests_per_nm2": {"guest's_place_among_the_atoms_between_counted_from_0": 7, "repeat_in_the_plane_A": [[4.4559, 0.0, 0.0], [0.0, 2.7287, 0.0]], "lower_crystal": {"fills_the_heights_below_A": 3.251, "vectors_A": [[0.0, 2.7287, 0.0], [-4.4559, 0.0, 0.0], [2.2279, -0.9096, 1.2863]], "atoms_A": [["Mo", -0.007, 1.368, 6.467]]}, "atoms_between_A": [["Mo", 4.449, 0.473, 3.889], ["Mo", 2.221, 2.28, 5.181], ["Mo", 4.449, 1.386, 6.461], ["Mo", 2.221, 0.472, 7.765], ["Mo", 4.449, 2.284, 9.015], ["Mo", 2.221, 1.338, 10.302], ["Mo", 4.449, 0.546, 11.619], ["Sc", 2.222, 1.962, 13.042], ["Mo", 4.45, 0.099, 14.487], ["Mo", 2.222, 0.92, 15.755], ["Mo", 4.45, 1.901, 17.058], ["Mo", 2.222, 0.069, 18.31], ["Mo", 4.45, 0.991, 19.61], ["Mo", 2.222, 1.891, 20.89], ["Mo", 4.45, 0.087, 22.182]], "upper_crystal": {"fills_the_heights_above_A": 22.818, "vectors_A": [[0.0, -2.7287, 0.0], [4.4559, 0.0, 0.0], [-2.2279, 0.9096, 1.2863]], "atoms_A": [["Mo", -0.006, 0.985, 19.602]]}}, "notes_on_the_results": {"doubts": ["In r²SCAN the guest hardly binds to this boundary, if at all, so it wouldn't gather there. Its site lies 0.0 Å from the plane."]}, "run_times": ["r²SCAN relaxation between two leads, in our DFT code, 2 runs (25 atoms): 26 to 88 s each on 16 vCPUs (AMD EPYC, AMD EPYC 9755).", "r²SCAN relaxation of a bicrystal and its third vector, in our DFT code (120 atoms): 177 s on 32 vCPUs (Intel Xeon).", "r²SCAN relaxation of a bicrystal and its third vector, in our DFT code (120 atoms): 13 s on one H200.", "r²SCAN relaxation between two leads, in our DFT code, 2 runs (75 to 150 atoms): 103 to 456 s each on 32 vCPUs (AMD EPYC, AMD EPYC 9755).", "r²SCAN transmission in our DFT code, 2 runs (117 to 234 atoms): 3,130 to 8,820 s each on 32 vCPUs (AMD EPYC 9755, Intel Xeon).", "PBEsol transmission in our DFT code, 2 runs (117 to 234 atoms): 1,427 to 7,947 s each on 32 vCPUs (AMD EPYC, AMD EPYC 9755).", "transmission in our DFT code, with no result as it passed its time limit: 36,004 s on 32 vCPUs (Intel Xeon).", "LAK transmission in our DFT code (234 atoms): 562 s on one H100.", "r²SCAN transmission in our DFT code, 2 runs (39 atoms): 215 to 1,525 s each on 16 vCPUs (AMD EPYC, Intel Xeon Platinum 8259CL).", "PBEsol transmission in our DFT code, 2 runs (39 atoms): 311 to 645 s each on 16 vCPUs (AMD EPYC, Intel Xeon 6975P-C).", "LAK transmission in our DFT code, 2 runs (39 atoms): 343 to 1,494 s each on 16 vCPUs (AMD EPYC, AMD EPYC 9755).", "r²SCAN relaxation of a bicrystal and its third vector, in our DFT code, 4 runs (20 to 60 atoms): 15 to 220 s each on 16 vCPUs (AMD EPYC, AMD EPYC 9755, Intel Xeon 6975P-C).", "LAK transmission in our DFT code (117 atoms): 4,815 s on 32 vCPUs (AMD EPYC 9755)."]}